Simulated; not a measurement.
{"formula": "Rb2KInSb2", "space_group": "Ibam", "property": "Bader charges", "method": {"name": "r²SCAN+rVV10, with Bader's analysis of the density", "program": "our DFT code", "known_error": "In our tests on over 100 crystals, our DFT code's and VASP's mean charges of an element differed by 0.01 e in the median, and by about 0.3 e at most, in perchlorates, where our DFT code's match a calculation with all the electrons."}, "notes": ["A Bader charge is not an oxidation state: in a salt it's usually smaller, and in an alloy it also counts how the atoms share the space.", "Our own script averages the atoms' charges, and gives any maximum of the density on a bond between two like atoms of a non-metal or metalloid to those atoms.", "The values leave out spin–orbit coupling.", "The remaining notes are on the crystal's structure and ground state.", "Without spin–orbit coupling, a narrow gap in r²SCAN+rVV10 of a compound of Sb, Te, Hg or Tl can be too wide as well as too narrow.", "With spin–orbit coupling a gap in r²SCAN+rVV10 is usually too narrow, so it needn't be nearer the real one than the gap without."], "values": {"mean_charges_e": {"Rb": 0.75, "K": 0.71, "In": 0.39, "Sb": -1.3}, "mean_basin_volumes_Å3": {"Rb": 34.2, "K": 23.4, "In": 26.1, "Sb": 59.7}}, "structure": {"cell": {"a": 7.94, "b": 16.108, "c": 7.497}, "sites": [["Rb", "8j", 0.2389, 0.3284, 0], ["K", "4a", 0, 0, 0.25], ["In", "4b", 0.5, 0, 0.25], ["Sb", "8j", 0.1971, 0.5998, 0]], "relaxed_in": "r²SCAN+rVV10", "starting_structure": "a calculated one from the Open Quantum Materials Database"}, "ground_state": {"method": "r²SCAN+rVV10", "program": "our DFT code", "energy_above_hull_meV_per_atom": 0, "magnetic_order": "none"}, "run_times": {"this_property": ["Our DFT code, r²SCAN+rVV10 single point with Bader charges (12 atoms, 75 k-points): 33 s on 4 vCPUs (AMD EPYC)."]}}